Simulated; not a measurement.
{"formula": "NaBa2NpO6", "space_group": "C2/m", "property": "refractive index and optical absorption", "method": {"name": "r²SCAN by independent particles, moved to HSE06's gap, without excitons, local fields, phonons or spin–orbit coupling", "program": "dft", "known_error": "In our tests on 54 crystals with direct gaps over 1.2 eV, it missed the refractive index measured below the gap by 3% on average, while Abbe numbers were about a quarter too high, and absorption near the edge was often only half the measured."}, "notes": ["The onsets share the error of HSE06's gap. In our three tests on gaps that end in an empty f level, HSE06 without spin–orbit coupling lay 0 to 1.1 eV above the measured optical gap.", "Coordinates of k are in the reciprocal axes of the conventional cell.", "The remaining notes are on the crystal's structure and ground state.", "Where empty 5f levels set the gap, that in r²SCAN can be far narrower than a hybrid functional's, and we haven't tested it against measurement.", "With spin–orbit coupling a gap in r²SCAN is usually too narrow, so it needn't be nearer the real one than the gap without."], "caution": "Some of these results are doubtful; see the notes after them.", "structure": {"cell": {"a": 10.526, "b": 6.027, "c": 6.159, "beta": 125.59}, "sites": [["Na", "2a", 0, 0, 0], ["Ba", "4i", 0.2514, 0, 0.7461], ["Np", "2d", 0, 0.5, 0.5], ["O", "4i", 0.2713, 0, 0.1997], ["O", "8j", 0.0391, 0.267, 0.3111]], "relaxed_in": "r²SCAN", "starting_structure": "a calculated one from the Alexandria database"}, "values": {"refractive_index_at_long_wavelengths": 1.98, "electronic_permittivity": 3.94, "refractive_index_at_589_nm": 2.04, "refractive_index_at_589_nm_by_polarisation": {"along b": 2.03, "at 51° from a": 2.04, "at 16° from c": 2.05}, "birefringence_at_long_wavelengths": 0.021, "birefringence_at_589_nm": 0.022, "abbe_number": 24, "onset_of_direct_absorption_at_1_per_μm_eV": 3.71, "onset_above_band_gap_eV": 0.63, "onset_of_direct_absorption_at_10_per_μm_eV": 4.28, "direct_absorption_at_589_nm_per_μm": 0, "efficiency_of_an_ideal_solar_cell_0.5_μm_thick_by_direct_absorption_percent": 1.2}, "ground_state": {"method": "r²SCAN", "program": "dft", "energy_above_hull_meV_per_atom": 0, "magnetic_order": "none"}, "notes_on_the_results": {"notes": ["Every transition is moved up by 1.77 eV, which makes the least direct gap 3.09 eV, as in HSE06. That is also its band gap, to within 0.02 eV.", "The transition across r²SCAN's least direct gap, at a point near k = (0, 0.56, 0), is forbidden or nearly so: its Kane energy 2|p|²/m is under 0.01 eV. No transition at that point up to 3.0 eV higher has a mean Kane energy of 1 eV.", "Direct absorption that is under 1 per μm, but can still matter in a thick piece, begins at the least direct gap of 3.09 eV.", "Some polarisation reaches 1 per μm at 3.58 eV, and at 3.83 eV all of them do, a spread of 0.24 eV. The first polarisation lies at 21° from c and the last at 13° from c, 34° apart. In between, the strongest absorption falls back to 1.1 per μm, at 3.69 eV.", "Up to 10 eV, the mean ε₂, smoothed by 0.1 eV, has peaks of 5.2 at 5.0 eV, 2.5 at 6.6 eV, 6.6 at 7.6 eV and 6.8 at 8.9 eV.", "Sunlight (AM1.5G) offers 1.4 mA/cm² above the band gap of 3.08 eV, of which a film 500 nm thick on a mirror, with no reflection at its front, absorbs 0.5. With only the radiative loss of a perfect absorber with that gap, a film's efficiency would be 1.2%. That is as uncertain as the absorption near the edge.", "The shift exceeds the gap that it corrects, so the strength of the absorption near the edge is uncertain. With an empty 5f shell, the real absorption can begin far under HSE06's gap. UO₃'s begins about 1 eV under it (Wei et al., Chem. Sci. 16, 6744, 2025), and uranyl salts absorb from 2.5 eV (Skrodzki et al., Sci. Rep. 8, 11629, 2018), though our HSE06 gives UO₂F₂ a gap of 5.0 eV. If p, d or f levels of Np form a band edge, spin–orbit coupling mixes them, which can brighten a weak or forbidden transition, though not one that parity forbids, and can shrink the spread between polarisations. r²SCAN misplaces the f levels of Np, so the transitions from or to them are unreliable.", "Spin–orbit coupling, which is left out, narrows the least direct gap by 0.32 eV, and may move the onsets by as much. A solar cell's efficiency could be far from this one."]}, "run_times": {"this_property": ["HSE06 single point with band energies (10 atoms, 5×5×5 k-mesh, bands at 8 k-points): 81 s on 16 vCPUs (AMD EPYC).", "r²SCAN single point with independent-particle optics, 2 runs (10 atoms, 5×5×5 k-mesh): 30 s (1 k-point for the optics, 36 empty bands) and 12 min (56 empty bands, k·p interpolation between the k-points) on 4 vCPUs (Intel Xeon).", "Together these used 71 vCPU-minutes."]}}